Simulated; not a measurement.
{"formula": "Zn3Sb4O6F6", "space_group": "I-43m", "property": "lattice thermal conductivity", "of": {"temperature_K": 300}, "method": {"name": "harmonic phonons by finite displacements in r²SCAN", "program": "Our DFT code for the forces and phonopy 4.13 for the interpolation, with our own scripts for the force constants and sums", "known_error": "In our tests of r²SCAN, 11 of 136 crystals with a measured structure had an imaginary mode, and in 7 crystals whose lowest mode was at 20i to 73i cm⁻¹, VASP's lay within 9 cm⁻¹ of it."}, "notes": ["The values leave out spin–orbit coupling.", "The remaining notes are on the crystal's structure and ground state.", "The gap in r²SCAN is typically 20 to 30% too narrow, by our tests."], "caution": "Some of these results are doubtful; see the notes after them.", "values": {"conductivity_W_per_m_K": null}, "structure": {"cell": {"a": 8.167}, "sites": [["Zn", "6b", 0, 0.5, 0.5], ["Sb", "8c", 0.1608, 0.1608, 0.1608], ["O", "12e", 0.2498, 0, 0], ["F", "12d", 0.25, 0.5, 0]], "relaxed_in": "r²SCAN", "starting_structure": "a measured one from the Crystallography Open Database"}, "ground_state": {"method": "r²SCAN", "program": "our DFT code", "energy_above_hull_meV_per_atom": 0, "magnetic_order": "none"}, "notes_on_the_results": {"notes": ["No conductivity was calculated, since the Boltzmann equation needs every phonon to be real.", "There are imaginary modes at 3 of the 5 wavevectors that were calculated. The lowest calculated mode is 41i cm⁻¹ at H. It has 54% of its kinetic energy on F, 32% on Sb and 11% on O. F moves furthest. So the crystal would distort at 0 K, unless zero-point motion prevents it. Heat can make such a structure stable, which harmonic phonons can't show."]}, "run_times": {"this_property": ["Our DFT code, r²SCAN single point, 9 runs (19 atoms, 32 k-points): 14 to 19 s each on 4 vCPUs (AMD EPYC), summing to 2.6 min.", "Our DFT code, r²SCAN single point, 32 runs: from 9 s (38 atoms, 16 k-points) to 31 s (76 atoms, 2×2×2 k-mesh) on 16 vCPUs (AMD EPYC), summing to 9.5 min.", "Our DFT code, r²SCAN DFPT permittivity and Born charges with their ground state (19 atoms, 32 k-points, further k-points of its own for the field's response): 16 s on 16 vCPUs (AMD EPYC).", "phonopy, phonon spectrum and thermal properties from given force constants (19 atoms): 4 s on 4 vCPUs (Intel Xeon).", "phonopy, phonon density of states from given force constants (19 atoms): 2 s on 4 vCPUs (Intel Xeon).", "Together these used 2.8 vCPU-hours."]}}